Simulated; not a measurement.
{"formula": "Sc2AlGe2", "space_group": "C2/m", "property": "Bader charges", "method": {"name": "r²SCAN, with Bader's analysis of the density", "program": "our DFT code", "known_error": "In our tests on over 100 crystals, our DFT code's and VASP's mean charges of an element differed by 0.01 e in the median, and by about 0.3 e at most, in perchlorates, where our DFT code's match a calculation with all the electrons."}, "notes": ["Sites are numbered by element in the order of the structure's list, and are given only where an element's atoms differ by 0.05 e or more.", "A Bader charge is not an oxidation state: in a salt it's usually smaller, and in an alloy it also counts how the atoms share the space.", "Our own script averages the atoms' charges, and gives any maximum of the density on a bond between two like atoms of a non-metal or metalloid to those atoms.", "Electrons between the atoms, as in an electride, count as an atom's unless the density has a maximum there."], "caution": "The crystal's structure or ground state is in some doubt; see the notes after the results.", "values": {"mean_charges_e": {"Sc": 1.44, "Al": 0.99, "Ge": -1.94}, "charges_of_unlike_sites_e": {"Ge1": -2.06, "Ge2": -1.82}, "mean_basin_volumes_Å3": {"Sc": 12.3, "Al": 12.4, "Ge": 27.6}}, "structure": {"cell": {"a": 10.433, "b": 4.046, "c": 9.654, "beta": 115.33}, "sites": [["Sc", "4i", 0.0107, 0, 0.1774], ["Sc", "4i", 0.1836, 0, 0.6038], ["Al", "4i", 0.2934, 0, 0.1682], ["Ge", "4i", 0.3596, 0, 0.9334], ["Ge", "4i", 0.4583, 0, 0.6064]], "relaxed_in": "r²SCAN", "starting_structure": "a calculated one from the Alexandria database"}, "ground_state": {"method": "r²SCAN", "program": "our DFT code", "energy_above_hull_meV_per_atom": 58, "magnetic_order": "none"}, "notes_on_the_results": {"notes": ["The remaining notes are on the crystal's structure and ground state.", "Another structure of this formula, one built by analogy with a form of Sc₂AlSi₂, in space group P4/mbm, lies 46 meV per atom below the crystal."]}, "run_times": {"this_property": ["Our DFT code, r²SCAN single point with Bader charges (10 atoms, 480 k-points): 14 s on 16 vCPUs (Intel Xeon)."]}}